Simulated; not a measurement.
{"formula": "Y3CuGa3Sn2", "space_group": "P-62m", "property": "orbital make-up of the electronic states", "method": {"name": "r²SCAN, with Löwdin's projections of the states", "program": "our DFT code", "known_error": "In our tests on 61 crystals, our DFT code and VASP agreed within 0.05 eV on a centre and 1 point on a share nine times in ten, but another choice of orbitals often changes a share by 10 to 60% of itself, and typically moves a centre by 0.1 eV, or by 0.3 for an early metal's d and 0.7 for a metal's p."}, "notes": ["Our DFT code projects the states on free atoms' orbitals, made orthogonal by Löwdin's method, and our own script averages over energy, so counts and shares are approximate.", "A shell's centre is the mean energy of the middle 80% of its filled states, over all its element's atoms, and its marks are the means around their 10% and 90% points. Its count includes its share of the bonds, so a formally empty shell has one too.", "Energies are from the Fermi level, and states are counted down to −12 eV, or −17 for Y 4d, Ga 4s, Ga 4p, Sn 5s and Sn 5p. A shell may have gaps between its marks, so its centre is a mean and needn't be a level. Weight in a distant band can pull a mark far out, and the centre too.", "Densities of states are of both spins, and are converged to about 5%, except beside narrow peaks and in dips. Those at the Fermi level are averaged over about 0.1 eV, so beside a steep edge they take in its tail.", "The rest of the states lies in shells that aren't named, such as most elements' outer s, or in no orbital, as between the atoms. Most metals' empty p shells aren't projected on, so their neighbours' counts and shares take in part of that weight.", "The d shell of Y is wide enough to take in part of the neighbours' states, so its weight in the filled states and at the Fermi level can be too high.", "These states are calculated without spin–orbit coupling, which would split Sn 5p."], "structure": {"cell": {"a": 7.325, "c": 4.233}, "sites": [["Y", "3f", 0.3789, 0, 0], ["Cu", "1a", 0, 0, 0], ["Ga", "3g", 0.7768, 0, 0.5], ["Sn", "2d", "1/3", "2/3", 0.5]], "relaxed_in": "r²SCAN", "starting_structure": "a calculated one from the Alexandria database"}, "values": {"filled_shells": {"Y 4d": {"electrons_per_atom": 2.2, "centre_eV": -2.42, "lower_mark_eV": -6.9, "upper_mark_eV": -0.4}, "Cu 3d": {"electrons_per_atom": 9.7, "centre_eV": -3.66, "lower_mark_eV": -4.1, "upper_mark_eV": -2.9}, "Ga 4s": {"electrons_per_atom": 1.2, "centre_eV": -6.41, "lower_mark_eV": -9.4, "upper_mark_eV": -1.7}, "Ga 4p": {"electrons_per_atom": 2.2, "centre_eV": -3.35, "lower_mark_eV": -7.8, "upper_mark_eV": -1.0}, "Sn 5s": {"electrons_per_atom": 1.3, "centre_eV": -7.83, "lower_mark_eV": -9.5, "upper_mark_eV": -4.1}, "Sn 5p": {"electrons_per_atom": 2.9, "centre_eV": -2.68, "lower_mark_eV": -6.0, "upper_mark_eV": -0.9}}, "states_at_the_fermi_level_per_eV_per_atom": 0.34, "mean_states_per_eV_per_atom_in_ranges_from_the_fermi_level": {"−1.5 to 0 eV": 0.42, "−0.3 to 0 eV": 0.38, "0 to 0.3 eV": 0.34, "0 to 1.5 eV": 0.46}, "shares_at_the_fermi_level_percent": {"Y 4d": 55, "Ga 4p": 17, "Sn 5p": 15, "Ga 4s": 5, "Cu 3d": 4, "Sn 5s": 1, "the rest": 5}, "states_at_the_fermi_level_per_eV_per_atom_of_its_element": {"Y 4d": 0.56, "Cu 3d": 0.12, "Ga 4s": 0.05, "Ga 4p": 0.17, "Sn 5s": 0.012, "Sn 5p": 0.23}}, "ground_state": {"method": "r²SCAN", "program": "our DFT code", "energy_above_hull_meV_per_atom": 109, "magnetic_order": "none"}, "notes_on_the_results": {"notes": ["Within 1.5 eV of the Fermi level the density of states, per eV and atom and averaged over about 0.1 eV, is highest (0.72) at +1.35 eV. Within 1.5 eV of the Fermi level it is lowest (0.34) at +0.15 eV."]}, "run_times": {"this_property": ["Our DFT code, r²SCAN single point with density of states (9 atoms, 324 k-points, 1,936-point k-mesh for the density of states): 26 s on 16 vCPUs (AMD EPYC)."]}}